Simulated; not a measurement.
{"formula": "C12H12CuN12", "space_group": "C2/c", "property": "orbital make-up of the electronic states", "method": {"name": "r²SCAN+rVV10, with Löwdin's projections of the states", "program": "our DFT code", "known_error": "In our tests on 61 crystals, our DFT code and VASP agreed within 0.05 eV on a centre and 1 point on a share nine times in ten, but another choice of orbitals often changes a share by 10 to 60% of itself, and typically moves a centre by 0.1 eV, or by 0.3 for an early metal's d and 0.7 for a metal's p."}, "notes": ["Our DFT code projects the states on free atoms' orbitals, made orthogonal by Löwdin's method, and our own script averages over energy, so counts and shares are approximate.", "A shell's centre is the mean energy of the middle 80% of its filled states, over all its element's atoms, and its marks are the means around their 10% and 90% points. Its count includes its share of the bonds, so a formally empty shell has one too.", "Energies are from the valence-band top, and states are counted down to −12 eV. A shell may have gaps between its marks, so its centre is a mean and needn't be a level. Weight in a distant band can pull a mark far out, and the centre too.", "The shares of the highest filled and the lowest empty state are means over any states that are degenerate with them. Those within 0.3 eV can differ, since a flatter band nearby can outweigh that state.", "The rest of the states lies in shells that aren't named, such as most elements' outer s, or in no orbital, as between the atoms. Most metals' empty p shells aren't projected on, so their neighbours' counts and shares take in part of that weight.", "The remaining notes are on the crystal's structure and ground state.", "r²SCAN makes azides too stable beside N₂. So an azide can seem stable though the real one would release energy by giving off N₂.", "Without a U, the gap in r²SCAN+rVV10 of a compound with moments on an open d shell can be several times too narrow.", "r²SCAN+rVV10 can choose the wrong magnetic order, or give one to a crystal that really has none."], "caution": "Some of these results are doubtful; see the notes after them.", "structure": {"cell": {"a": 23.596, "b": 3.89, "c": 15.502, "beta": 94.4}, "sites": [["Cu", "4e", 0, 0.5036, 0.25], ["C", "8f", 0.0893, -0.1532, 0.6543], ["C", "8f", 0.1245, 0.3586, 0.2737], ["C", "8f", 0.1786, 0.1329, 0.6103], ["C", "8f", 0.1982, 0.1183, 0.966], ["C", "8f", 0.2148, 0.0735, 0.0535], ["C", "8f", 0.2333, 0.2935, 0.9129], ["N", "8f", 0.0248, 0.3194, 0.8633], ["N", "8f", 0.0453, 0.4776, 0.9237], ["N", "8f", 0.066, 0.6214, 0.9834], ["N", "8f", 0.0754, 0.3359, 0.2224], ["N", "8f", 0.1443, -0.0735, 0.6656], ["N", "8f", 0.1676, 0.2026, 0.2415], ["H", "8f", 0.0613, -0.0711, 0.5998], ["H", "8f", 0.128, 0.4914, 0.3349], ["H", "8f", 0.1489, 0.2931, 0.5709], ["H", "8f", 0.158, 0.0117, 0.9398], ["H", "8f", 0.2054, 0.2934, 0.6542], ["H", "8f", 0.2209, 0.3252, 0.8446]], "relaxed_in": "r²SCAN+rVV10", "starting_structure": "a measured one from the Crystallography Open Database"}, "values": {"filled_shells": {"Cu 3d": {"electrons_per_atom": 9.4, "centre_eV": -2.12, "lower_mark_eV": -4.8, "upper_mark_eV": -0.8}, "C 2p": {"electrons_per_atom": 2.7, "centre_eV": -5.61, "lower_mark_eV": -10.2, "upper_mark_eV": -1.7}, "N 2p": {"electrons_per_atom": 3.3, "centre_eV": -4.97, "lower_mark_eV": -9.4, "upper_mark_eV": -0.6}, "H 1s": {"electrons_per_atom": 0.7, "centre_eV": -6.65, "lower_mark_eV": -10.6, "upper_mark_eV": -3.7}}, "shares_within_0.3_eV_of_the_valence_band_top_percent": {"N 2p": 80, "Cu 3d": 16, "C 2p": 1, "the rest": 3}, "shares_within_0.3_eV_of_the_conduction_band_bottom_percent": {"Cu 3d": 46, "N 2p": 46, "C 2p": 1, "the rest": 7}, "shares_of_the_highest_filled_state_percent": {"N 2p": 72, "Cu 3d": 22, "C 2p": 1, "the rest": 5}, "shares_of_the_lowest_empty_state_percent": {"Cu 3d": 47, "N 2p": 45, "C 2p": 1, "the rest": 7}}, "ground_state": {"method": "r²SCAN+rVV10", "program": "our DFT code", "energy_above_hull_meV_per_atom": 306, "magnetic_order": "antiferromagnetic"}, "notes_on_the_results": {"notes": ["What a shell has below the lowest energy that is counted, as in the 2s bands of N, O and F, is left out, so its count can be short. That limit may run through a band here, so the marks and centres of C 2p and H 1s may depend on it.", "The remaining notes are on the crystal's structure and ground state.", "The crystal's relaxation moved far from the starting structure.", "Its cell's b ends 10% shorter than in the measured structure from which it began. The calculation leaves out thermal and zero-point expansion."]}, "run_times": {"this_property": ["Our DFT code, r²SCAN+rVV10 single point with density of states (148 atoms, 36 k-points, 160-point k-mesh for the density of states, spin-polarised): 22 min on 16 vCPUs (AMD EPYC)."]}}